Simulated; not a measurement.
{"formula": "Zr6CrRu5", "space_group": "Immm", "property": "plasma frequency and Fermi velocity", "method": {"name": "r²SCAN", "program": "The DFT code and BoltzTraP2 26.3.1", "known_error": "In our tests on 28 metals, its plasma frequencies missed the measured ones by 13% in the median and were mostly too high, most of all in the magnets Fe and FeSn, at 1.7 and 2.6 times the measured."}, "notes": ["The sums over the Fermi surface are at 300 K, without spin–orbit coupling. The plasma frequency is Drude's, unscreened. All electrons are taken to have one mean free path λ, which isn't calculated. Correlations that make electrons heavier are left out.", "These are the figures of the magnetic order that is given, and can change much with that order.", "The remaining notes are on the crystal's structure and ground state.", "r²SCAN puts the magnetic metals Cr, Fe and Co too low in energy beside many of their compounds, so one that has been made can seem unstable, most of all where that element is among its competing phases.", "r²SCAN can give a metal moments that are too large, or that the real one lacks, and can choose the wrong order."], "caution": "Some of these results are doubtful; see the notes after them.", "structure": {"cell": {"a": 4.616, "b": 6.543, "c": 13.852}, "sites": [["Zr", "4g", 0, 0.2535, 0], ["Zr", "8l", 0, 0.2478, 0.332], ["Cr", "2b", 0, 0.5, 0.5], ["Ru", "2c", 0.5, 0.5, 0], ["Ru", "4i", 0, 0, 0.1646], ["Ru", "4j", 0.5, 0, 0.3328]], "relaxed_in": "r²SCAN", "starting_structure": "a calculated one from the Alexandria database"}, "values": {"plasma_frequency_eV": 3.54, "rms_fermi_velocity_1e5_m_per_s": 4.27, "resistivity_times_mean_free_path_1e-16_ohm_m2": 20.3, "lowest_plasma_frequency_eV": 3.43, "highest_plasma_frequency_eV": 3.65, "resistivity_times_mean_free_path_along_best_axis_1e-16_ohm_m2": 18.2, "resistivity_times_mean_free_path_along_worst_axis_1e-16_ohm_m2": 23.0, "spin_polarisation_of_current_percent": 25}, "ground_state": {"method": "r²SCAN", "program": "dft", "energy_above_hull_meV_per_atom": 44, "magnetic_order": "ferromagnetic"}, "notes_on_the_results": {"notes": ["The plasma frequency is 3.65 eV along a, 3.52 along b and 3.43 along c, with a root mean square of 3.54.", "The resistivity times λ is 18.2 × 10⁻¹⁶ Ω m² along a, 20.4 along b and 23.0 along c, with a harmonic mean of 20.3.", "The mean plasma frequency is 2.80 eV for the majority spin and 2.16 eV for the minority spin, which add in squares. In these sums the two spins have 0.12 and 0.34 states per eV and atom, with root-mean-square velocities of 6.69 and 3.03 × 10⁵ m/s. With one relaxation time, the current's spin polarisation is 25%, in favour of the majority spin.", "A check of the slopes at some points suggests that the interpolation makes the plasma frequency about 4% too low."]}, "run_times": {"this_property": ["r²SCAN single point with band energies, 34 runs (12 atoms, 576 k-points, spin-polarised): from 34 s (bands at 391 k-points) to 1.7 min (bands at 320 k-points) on 16 vCPUs, summing to 33 min.", "BoltzTraP2, band interpolation and Boltzmann transport, 5 runs (12 atoms): from 7 s (16 bands, 66 irreducible k-points) to 69 s (18 bands, 2,800 irreducible k-points) on 4 vCPUs (AMD EPYC), summing to 1.9 min.", "BoltzTraP2, band interpolation and Boltzmann transport (12 atoms, 18 bands, 8,410 irreducible k-points): 4.4 min on 32 vCPUs (Intel Xeon).", "Together these used 11 vCPU-hours."]}}